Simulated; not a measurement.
{"formula": "AgScSeS", "space_group": "R3m", "property": "relaxed structure and formation energy", "method": {"name": "r²SCAN", "program": "dft", "known_error": "On compounds other than oxides and halides in our tests, it missed measured formation enthalpies by 0.06 eV per atom and volumes by 1.6% on average. Its competing phases and elements may have used any of our builds. Put on one zero, their energies agreed within 0.13 meV per atom in nine of ten, but about one magnetic run in fifty ended in another state."}, "notes": ["A learned potential took the relaxation's first steps, and DFT finished it. No distortion of lower symmetry was looked for, except any that an order of spins or orbitals brings, so the crystal may be unstable against one.", "The hull is built from a list of measured and predicted phases of these elements, in the same method. Most of those were relaxed by a learned potential and then loosely by DFT, which in a few left the potential's cell as it was.", "In our tests the cohesive energies of 22 transition metals missed by 0.4 eV per atom on average, and a compound carries its elements' errors in proportion.", "The formation energy is relative to fcc Ag, hcp Sc (ferromagnetic in r²SCAN, unlike the real metal; the moments lower that metal by about 40 meV per Sc atom), trigonal Se and orthorhombic S₈.", "Our list of phases has no other structure of this formula, so none was compared.", "r²SCAN puts Cu's and Ag's filled d levels too high, so such a compound's gap is typically 0.6 to 1.1 eV too narrow, and can close."], "structure": {"cell": {"a": 3.856, "c": 20.85}, "sites": [["Ag", "3a", 0, 0, 0], ["Sc", "3a", 0, 0, 0.1557], ["Se", "3a", 0, 0, 0.4111], ["S", "3a", 0, 0, 0.8835]], "relaxed_in": "r²SCAN", "before_relaxation": {"source": "a calculated one, made by putting other elements into a structure from the Materials Project or the Crystallography Open Database and relaxing it with the learned potential PET-OMat", "space_group": "R3m", "cell": {"a": 3.899, "c": 20.719}, "sites": [["Ag", "3a", 0, 0, 0], ["Sc", "3a", 0, 0, 0.1548], ["Se", "3a", 0, 0, 0.41], ["S", "3a", 0, 0, 0.8823]]}}, "values": {"formation_energy_eV_per_atom": -1.359, "energy_above_hull_meV_per_atom": 16, "cohesive_energy_eV_per_atom": 4.45, "band_gap_eV": 1.34, "gap_is_direct": false, "least_direct_gap_eV": 2.04, "density_g_per_cm3": 4.9, "volume_Å3_per_atom": 22.37, "magnetic_order": "none", "dimensions_of_bonding": 3, "is_polar": true, "nearest_neighbours_Å": {"Ag–S": 2.43, "Sc–S": 2.56, "Ag–Se": 2.75}, "neighbours": {"Ag": "1 S at 2.43 Å, 3 Se at 2.75 Å and 1 Sc at 3.25 Å [AgSSe₃, with angles of 89 and 126°]", "Sc": "3 S at 2.56 Å, 3 Se at 2.76 Å and 1 Ag at 3.25 Å [ScS₃Se₃ octahedron, angles 87 to 97°]", "Se": "3 Ag at 2.75 Å and 3 Sc at 2.76 Å", "S": "1 Ag at 2.43 Å and 3 Sc at 2.56 Å"}, "shortest_distances_of_other_pairs_Å": {"Ag–Ag": 3.86, "Sc–Sc": 3.86}, "lowest_mixture_of_other_formulas": [{"formula": "Sc2S3", "space_group": "Fddd", "share_of_atoms": 0.417, "formation_energy_eV_per_atom": -2.197, "structure_is_from": "the Materials Project"}, {"formula": "AgScSe2", "space_group": "P-3m1", "share_of_atoms": 0.333, "formation_energy_eV_per_atom": -1.281, "structure_is_from": "the Materials Project"}, {"formula": "Ag2Se", "space_group": "P2_12_12_1", "share_of_atoms": 0.25, "formation_energy_eV_per_atom": -0.132, "structure_is_from": "the Materials Project"}], "energy_above_that_mixture_meV_per_atom": 16}, "notes_on_the_results": {"notes": ["Through its 3 Se and 1 S, Ag shares a face with 1 Sc, and corners with 6 Ag (Ag–Se–Ag 89°) and 9 Sc. Through its 3 Se and 3 S, Sc shares a face with 1 Ag, edges with 6 Sc, and corners with 9 Ag.", "No moments survive from a start with parallel spins.", "The band gap is indirect, from Γ to the zone-boundary point k = (0, 0.5, 1). The least direct gap lies at Γ. Here k is in the reciprocal axes of the conventional cell."]}, "run_times": {"relaxation_and_ground_state": ["The learned potential PET-MAD, first guess at the structure, which DFT may not use (4 atoms): 12 s on 4 vCPUs (AMD EPYC).", "r²SCAN single point, 2 runs (4 atoms): 4 s (500 k-points) and 9 s (108 k-points, spin-polarised) on 4 vCPUs.", "r²SCAN relaxation (4 atoms, 108 k-points, 5 steps): 10 s on 4 vCPUs (Intel Xeon Platinum 8259CL).", "r²SCAN single point with band energies, 4 runs (4 atoms, 108 k-points): from 3 s (bands at 12 k-points) to 9 s (bands at 80 k-points) on 4 vCPUs, summing to 21 s.", "Together these used 3.7 vCPU-minutes."]}}